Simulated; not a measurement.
{"formula": "Sc2TiO5", "space_group": "Cmc2_1", "property": "electronic permittivity and Born charges", "method": {"name": "HSE06 perturbation theory, with the ions held, on the structure from r²SCAN", "program": "dft", "known_error": "In our tests of HSE06 on 19 crystals without moments, the electronic permittivity was typically 2% from the measured one, and at worst 35% too low."}, "notes": ["The indices and the reflectance, at normal incidence, hold well below the gap and above the vibrations, and the polarisability is by Clausius and Mossotti's relation. A single permittivity is a mean over directions, and the single index and the reflectance follow from the mean electronic permittivity. The principal indices are listed lowest first, and the birefringence is their spread.", "Tensors have x along a and y in the plane of a and b, and a Born tensor is that of the atom at its site's listed position, with a row for each direction of the field. An element's sites are numbered in the structure's order.", "The structure's stability wasn't tested in HSE06.", "The remaining notes are on the crystal's structure and ground state.", "In a wide-gap oxide of Ti, V, Nb, Ta, Mo or W, the gap in r²SCAN is typically 0 to 15% below the measured edge of absorption, by our tests."], "values": {"electronic_permittivity": 4.04, "refractive_index": 2.01, "principal_refractive_indices": [1.993, 2.006, 2.028], "birefringence": 0.034, "reflectance_below_the_gap": 0.112, "electronic_polarisability_Å3_per_formula_unit": 12.0, "electronic_permittivity_tensor": [[4.02, 0, 0], [0, 4.11, 0], [0, 0, 3.97]], "born_charges_e": [{"site": "Sc1", "mean": 3.63, "tensor": [[3.69, 0, 0], [0, 4.11, -0.33], [0, -0.45, 3.1]]}, {"site": "Sc2", "mean": 3.83, "tensor": [[3.43, 0, 0], [0, 3.57, 0.11], [0, -0.17, 4.5]]}, {"site": "Ti", "mean": 5.08, "tensor": [[5.27, 0, 0], [0, 5.21, 0.13], [0, 0.1, 4.76]]}, {"site": "O1", "mean": -2.45, "tensor": [[-0.95, 0, 0], [0, -4.03, -0.67], [0, -1.0, -2.35]]}, {"site": "O2", "mean": -2.42, "tensor": [[-0.97, 0, 0], [0, -3.07, 0.02], [0, 0.09, -3.21]]}, {"site": "O3", "mean": -2.53, "tensor": [[-2.96, 0, 0], [0, -1.69, -0.34], [0, -0.29, -2.93]]}, {"site": "O4", "mean": -2.52, "tensor": [[-3.22, 0, 0], [0, -2.24, 0.19], [0, 0.12, -2.11]]}, {"site": "O5", "mean": -2.63, "tensor": [[-4.28, 0, 0], [0, -1.86, 0.13], [0, 0.1, -1.73]]}]}, "structure": {"cell": {"a": 3.844, "b": 10.14, "c": 10.242}, "sites": [["Sc", "4a", 0, 0.1372, 0], ["Sc", "4a", 0, 0.1943, 0.3129], ["Ti", "4a", 0, 0.1331, 0.6226], ["O", "4a", 0, 0.0371, 0.1824], ["O", "4a", 0, 0.0539, 0.455], ["O", "4a", 0, 0.2289, 0.8049], ["O", "4a", 0, 0.3008, 0.4957], ["O", "4a", 0, 0.3148, 0.1332]], "relaxed_in": "r²SCAN", "starting_structure": "a calculated one from the Materials Project"}, "ground_state": {"method": "r²SCAN", "program": "dft", "energy_above_hull_meV_per_atom": 0, "magnetic_order": "none"}, "notes_on_the_results": {"notes": ["The field's k-mesh was a little too coarse. So the response is corrected by two thirds of the change that r²SCAN shows from that mesh to a converged one, since HSE06's electronic permittivity changed by about that share in our tests. Uncorrected, its mean is 4.00."]}, "run_times": {"this_property": ["HSE06 single point (16 atoms, 12 k-points): 17 s on 16 vCPUs (AMD EPYC).", "HSE06 DFPT permittivity and Born charges with their ground state (16 atoms, 12 k-points): 6.7 min on 16 vCPUs (AMD EPYC).", "r²SCAN DFPT permittivity and Born charges with their ground state (16 atoms, 12 k-points): 1.7 min on 4 vCPUs (Intel Xeon).", "r²SCAN DFPT permittivity and Born charges with their ground state (16 atoms, 48 k-points, 192-point k-mesh for the field's response in a reduced basis): 2.2 min on 16 vCPUs (AMD EPYC).", "Together these used 2.6 vCPU-hours."]}}